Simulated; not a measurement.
{"formula": "CuAlCr4S8", "space_group": "F-43m", "property": "orbital make-up of the electronic states", "method": {"name": "r²SCAN, with Löwdin's projections of the states", "program": "our DFT code", "known_error": "In our tests on 61 crystals, our DFT code and VASP agreed within 0.05 eV on a centre and 1 point on a share nine times in ten, but another choice of orbitals often changes a share by 10 to 60% of itself, and typically moves a centre by 0.1 eV, or by 0.3 for an early metal's d and 0.7 for a metal's p."}, "notes": ["Our DFT code projects the states on free atoms' orbitals, made orthogonal by Löwdin's method, and our own script averages over energy, so counts and shares are approximate.", "A shell's centre is the mean energy of the middle 80% of its filled states, over all its element's atoms, and its marks are the means around their 10% and 90% points. Its count includes its share of the bonds, so a formally empty shell has one too.", "Energies are from the valence-band top, and states are counted down to −12 eV, or −17 for Al 3p, Cr 3d and S 3p. A shell may have gaps between its marks, so its centre is a mean and needn't be a level. Weight in a distant band can pull a mark far out, and the centre too.", "The shares of the highest filled and the lowest empty state are means over any states that are degenerate with them. Those within 0.3 eV can differ, since a flatter band nearby can outweigh that state.", "The rest of the states lies in shells that aren't named, such as most elements' outer s, or in no orbital, as between the atoms. Most metals' empty p shells aren't projected on, so their neighbours' counts and shares take in part of that weight.", "The remaining notes are on the crystal's structure and ground state.", "r²SCAN can choose the wrong magnetic order, or give one to a crystal that really has none."], "caution": "The crystal's structure or ground state is in some doubt; see the notes after the results.", "structure": {"cell": {"a": 9.936}, "sites": [["Cu", "4a", 0, 0, 0], ["Al", "4c", 0.25, 0.25, 0.25], ["Cr", "16e", 0.6281, 0.6281, 0.6281], ["S", "16e", 0.3819, 0.3819, 0.3819], ["S", "16e", 0.8667, 0.8667, 0.8667]], "relaxed_in": "r²SCAN", "starting_structure": "a calculated one from the Materials Project"}, "values": {"filled_shells": {"Cu 3d": {"electrons_per_atom": 9.7, "centre_eV": -1.51, "lower_mark_eV": -3.5, "upper_mark_eV": -0.4}, "Al 3p": {"electrons_per_atom": 1.6, "centre_eV": null, "lower_mark_eV": null, "upper_mark_eV": -2.4}, "Cr 3d": {"electrons_per_atom": 4.7, "centre_eV": -2.25, "lower_mark_eV": -5.5, "upper_mark_eV": -0.7}, "S 3p": {"electrons_per_atom": 4.7, "centre_eV": -3.36, "lower_mark_eV": -5.4, "upper_mark_eV": -1.1}}, "shares_within_0.3_eV_of_the_valence_band_top_percent": {"S 3p": 47, "Cu 3d": 29, "Cr 3d": 19, "the rest": 5}, "shares_within_0.3_eV_of_the_conduction_band_bottom_percent": {"Cr 3d": 61, "S 3p": 18, "Al 3p": 4, "Cu 3d": 1, "the rest": 15}, "shares_of_the_highest_filled_state_percent": {"S 3p": 57, "Cu 3d": 27, "Cr 3d": 11, "the rest": 5}, "shares_of_the_lowest_empty_state_percent": {"Cr 3d": 74, "S 3p": 7, "the rest": 20}}, "ground_state": {"method": "r²SCAN", "program": "our DFT code", "energy_above_hull_meV_per_atom": 0, "magnetic_order": "antiferromagnetic"}, "notes_on_the_results": {"notes": ["Part of Al 3p lies far down, among the s bands, which pull its lower mark down to −13.5 eV, and can pull its centre too, which comes out at −7.54 eV, so neither is given as a value.", "The remaining notes are on the crystal's structure and ground state.", "Without a U, the gap in r²SCAN of a compound with moments on an open d shell can be several times too narrow."]}, "run_times": {"this_property": ["Our DFT code, r²SCAN single point with density of states (28 atoms, 48 k-points, 384-point k-mesh for the density of states, spin-polarised): 2.2 min on 16 vCPUs (AMD EPYC)."]}}